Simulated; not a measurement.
{"series": "Ions by the loss of Br from MoClₙBr2, in the gas", "what_changes": "the number of Cl ligands, n", "about": "These values are gathered from the members' own records, and the series may have further members that aren't given here. A pair of members is compared in the methods that have both. The methods disagree on it if two put it in opposite orders, each by more than any stated margin, and it's otherwise too close to tell if one is within that margin. Signs are counted likewise. A percentage is null where the mean size is within the margin. Agreement between methods doesn't show that they're right.", "quantities": [{"quantity": "the threshold at 0 K of dissociative attachment, with the electron on what is lost, in eV", "methods_and_checks": ["A threshold is the least energy that an electron has to bring for the parts at rest, with no barrier or resonance calculated, and a negative one means that the step gives out energy. Single points in PySCF, in a triple-zeta basis with diffuse functions (quadruple zeta for CCSD(T)), on ωB97X-D3(BJ) structures, with a shared spin–orbit shift and, unless the value is vertical, zero-point energy. A member may never have been made. Each ion has the lowest form that any start reached. Other isomers weren't searched for, and may lie lower. Thresholds of attachment aren't checked against measurements."], "members": [{"member": "e⁻ + MoBr2 → MoBr + Br⁻", "ωB97M-V": -0.01, "PBE0-D3(BJ)": 0.02, "r²SCAN-D4": 0.04, "B2GP-PLYP-D3(BJ)": 0.12, "CCSD(T)": 0.02}, {"member": "e⁻ + MoClBr2 → MoClBr + Br⁻", "ωB97M-V": -0.03, "PBE0-D3(BJ)": 0.08, "r²SCAN-D4": 0.12, "B2GP-PLYP-D3(BJ)": 0.19, "CCSD(T)": 0.04}, {"member": "e⁻ + MoCl2Br2 → MoCl2Br + Br⁻", "ωB97M-V": -0.6, "PBE0-D3(BJ)": -0.4, "r²SCAN-D4": -0.23, "B2GP-PLYP-D3(BJ)": -0.24, "CCSD(T)": -0.49}, {"member": "e⁻ + MoCl3Br2 → MoCl3Br + Br⁻", "ωB97M-V": -2.24, "PBE0-D3(BJ)": -1.99, "r²SCAN-D4": -1.85, "B2GP-PLYP-D3(BJ)": -1.72, "CCSD(T)": -1.99}], "agreement": {"margin": 0.05, "all methods": {"on_each_member's_sign": {"agree": 2, "disagree": 0, "too_close_to_tell": 2}, "on_each_pair's_order": {"agree": 5, "disagree": 0, "too_close_to_tell": 1}}, "PBE0-D3(BJ) against ωB97M-V": {"on_each_member's_sign": {"agree": 2, "disagree": 0, "too_close_to_tell": 2}, "on_each_pair's_order": {"agree": 5, "disagree": 0, "too_close_to_tell": 1}, "mean_difference": 0.148, "mean_absolute_difference_as_percent_of_the_mean_size": 20.5, "mean_absolute_difference_in_changes_between_members_as_percent_of_their_mean_size": 10.3}, "r²SCAN-D4 against ωB97M-V": {"on_each_member's_sign": {"agree": 2, "disagree": 0, "too_close_to_tell": 2}, "on_each_pair's_order": {"agree": 5, "disagree": 0, "too_close_to_tell": 1}, "mean_difference": 0.24, "mean_absolute_difference_as_percent_of_the_mean_size": 33.3, "mean_absolute_difference_in_changes_between_members_as_percent_of_their_mean_size": 17.1}, "B2GP-PLYP-D3(BJ) against ωB97M-V": {"on_each_member's_sign": {"agree": 2, "disagree": 0, "too_close_to_tell": 2}, "on_each_pair's_order": {"agree": 5, "disagree": 0, "too_close_to_tell": 1}, "mean_difference": 0.308, "mean_absolute_difference_as_percent_of_the_mean_size": 42.7, "mean_absolute_difference_in_changes_between_members_as_percent_of_their_mean_size": 18.0}, "CCSD(T) against ωB97M-V": {"on_each_member's_sign": {"agree": 2, "disagree": 0, "too_close_to_tell": 2}, "on_each_pair's_order": {"agree": 5, "disagree": 0, "too_close_to_tell": 1}, "mean_difference": 0.115, "mean_absolute_difference_as_percent_of_the_mean_size": 16.0, "mean_absolute_difference_in_changes_between_members_as_percent_of_their_mean_size": 9.6}}}, {"quantity": "the threshold at 0 K of dissociative ionisation, in eV", "methods_and_checks": ["A threshold is the least energy that an electron has to bring for the parts at rest, with no barrier or resonance calculated, and a negative one means that the step gives out energy. Single points in PySCF, in a triple-zeta basis with diffuse functions (quadruple zeta for CCSD(T)), on ωB97X-D3(BJ) structures, with a shared spin–orbit shift and, unless the value is vertical, zero-point energy. A member may never have been made. Each ion has the lowest form that any start reached. Other isomers weren't searched for, and may lie lower. The check that follows covers only the members that are marked as within it. On 16 measured thresholds of dissociative ionisation (of halomethanes, three hydrides and three carbonyls), ωB97M-V is off by a mean of 0.25 eV (2.1%), which passes the limit of 3% that was set beforehand, as do its trends."], "members": [{"member": "e⁻ + MoBr2 → MoBr⁺ + Br + 2 e⁻", "ωB97M-V": 11.17, "PBE0-D3(BJ)": 11.37, "r²SCAN-D4": 11.6, "B2GP-PLYP-D3(BJ)": 11.34, "CCSD(T)": 11.38}, {"member": "e⁻ + MoClBr2 → MoClBr⁺ + Br + 2 e⁻", "ωB97M-V": 11.82, "PBE0-D3(BJ)": 11.86, "r²SCAN-D4": 11.85, "B2GP-PLYP-D3(BJ)": 11.86, "CCSD(T)": 11.82}, {"member": "e⁻ + MoCl2Br2 → MoCl2Br⁺ + Br + 2 e⁻", "ωB97M-V": 11.63, "PBE0-D3(BJ)": 11.72, "r²SCAN-D4": 11.75, "B2GP-PLYP-D3(BJ)": 11.71, "CCSD(T)": 11.62}, {"member": "e⁻ + MoCl3Br2 → MoCl3Br⁺ + Br + 2 e⁻", "ωB97M-V": 9.86, "PBE0-D3(BJ)": 9.96, "r²SCAN-D4": 9.97, "B2GP-PLYP-D3(BJ)": 9.98, "CCSD(T)": 9.94}], "agreement": {"margin": 0.05, "all methods": {"on_each_member's_sign": {"agree": 4, "disagree": 0}, "on_each_pair's_order": {"agree": 6, "disagree": 0}}, "PBE0-D3(BJ) against ωB97M-V": {"on_each_member's_sign": {"agree": 4, "disagree": 0}, "on_each_pair's_order": {"agree": 6, "disagree": 0}, "mean_difference": 0.107, "mean_absolute_difference_as_percent_of_the_mean_size": 1.0, "mean_absolute_difference_in_changes_between_members_as_percent_of_their_mean_size": 7.7}, "r²SCAN-D4 against ωB97M-V": {"on_each_member's_sign": {"agree": 4, "disagree": 0}, "on_each_pair's_order": {"agree": 6, "disagree": 0}, "mean_difference": 0.172, "mean_absolute_difference_as_percent_of_the_mean_size": 1.6, "mean_absolute_difference_in_changes_between_members_as_percent_of_their_mean_size": 19.1}, "B2GP-PLYP-D3(BJ) against ωB97M-V": {"on_each_member's_sign": {"agree": 4, "disagree": 0}, "on_each_pair's_order": {"agree": 6, "disagree": 0}, "mean_difference": 0.103, "mean_absolute_difference_as_percent_of_the_mean_size": 0.9, "mean_absolute_difference_in_changes_between_members_as_percent_of_their_mean_size": 6.8}, "CCSD(T) against ωB97M-V": {"on_each_member's_sign": {"agree": 4, "disagree": 0}, "on_each_pair's_order": {"agree": 6, "disagree": 0}, "mean_difference": 0.07, "mean_absolute_difference_as_percent_of_the_mean_size": 0.7, "mean_absolute_difference_in_changes_between_members_as_percent_of_their_mean_size": 11.7}}}, {"quantity": "the threshold at 0 K of dissociative attachment, with the electron on what remains, in eV", "methods_and_checks": ["A threshold is the least energy that an electron has to bring for the parts at rest, with no barrier or resonance calculated, and a negative one means that the step gives out energy. Single points in PySCF, in a triple-zeta basis with diffuse functions (quadruple zeta for CCSD(T)), on ωB97X-D3(BJ) structures, with a shared spin–orbit shift and, unless the value is vertical, zero-point energy. A member may never have been made. Each ion has the lowest form that any start reached. Other isomers weren't searched for, and may lie lower. Thresholds of attachment aren't checked against measurements."], "members": [{"member": "e⁻ + MoBr2 → MoBr⁻ + Br", "ωB97M-V": 1.98, "PBE0-D3(BJ)": 2.02, "r²SCAN-D4": 2.06, "B2GP-PLYP-D3(BJ)": 2.16, "CCSD(T)": 1.92}, {"member": "e⁻ + MoClBr2 → MoClBr⁻ + Br", "ωB97M-V": 0.73, "PBE0-D3(BJ)": 0.85, "r²SCAN-D4": 1.0, "B2GP-PLYP-D3(BJ)": 0.96, "CCSD(T)": 0.73}, {"member": "e⁻ + MoCl2Br2 → MoCl2Br⁻ + Br", "note": "CCSD(T) is unsure, since its triples move it by 0.63 eV for this value.", "ωB97M-V": 0.01, "PBE0-D3(BJ)": 0.38, "r²SCAN-D4": 0.71, "B2GP-PLYP-D3(BJ)": 0.53, "CCSD(T)": 0.19}, {"member": "e⁻ + MoCl3Br2 → MoCl3Br⁻ + Br", "note": "ωB97M-V is 0.39 eV from CCSD(T) for this value, so the main value is unsure. CCSD(T) is unsure, since its triples move it by 0.90 eV for this value.", "ωB97M-V": -1.97, "PBE0-D3(BJ)": -1.44, "r²SCAN-D4": -1.07, "B2GP-PLYP-D3(BJ)": -1.14, "CCSD(T)": -1.57}], "agreement": {"margin": 0.05, "all methods": {"on_each_member's_sign": {"agree": 3, "disagree": 0, "too_close_to_tell": 1}, "on_each_pair's_order": {"agree": 6, "disagree": 0}}, "PBE0-D3(BJ) against ωB97M-V": {"on_each_member's_sign": {"agree": 3, "disagree": 0, "too_close_to_tell": 1}, "on_each_pair's_order": {"agree": 6, "disagree": 0}, "mean_difference": 0.265, "mean_absolute_difference_as_percent_of_the_mean_size": 22.6, "mean_absolute_difference_in_changes_between_members_as_percent_of_their_mean_size": 13.7}, "r²SCAN-D4 against ωB97M-V": {"on_each_member's_sign": {"agree": 3, "disagree": 0, "too_close_to_tell": 1}, "on_each_pair's_order": {"agree": 6, "disagree": 0}, "mean_difference": 0.487, "mean_absolute_difference_as_percent_of_the_mean_size": 41.6, "mean_absolute_difference_in_changes_between_members_as_percent_of_their_mean_size": 23.0}, "B2GP-PLYP-D3(BJ) against ωB97M-V": {"on_each_member's_sign": {"agree": 3, "disagree": 0, "too_close_to_tell": 1}, "on_each_pair's_order": {"agree": 6, "disagree": 0}, "mean_difference": 0.44, "mean_absolute_difference_as_percent_of_the_mean_size": 37.5, "mean_absolute_difference_in_changes_between_members_as_percent_of_their_mean_size": 17.8}, "CCSD(T) against ωB97M-V": {"on_each_member's_sign": {"agree": 3, "disagree": 0, "too_close_to_tell": 1}, "on_each_pair's_order": {"agree": 6, "disagree": 0}, "mean_difference": 0.13, "mean_absolute_difference_as_percent_of_the_mean_size": 13.6, "mean_absolute_difference_in_changes_between_members_as_percent_of_their_mean_size": 12.4}}}]}